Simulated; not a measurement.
{"formula": "EuSbO2Br", "space_group": "Cmcm", "property": "refractive index and optical absorption", "method": {"name": "r²SCAN by independent particles, moved to HSE06's gap, without excitons, local fields, phonons or spin–orbit coupling", "program": "dft", "known_error": "In our test on PbTe, whose gap spin–orbit coupling nearly closes, this method falsely made it a solar cell of 28% efficiency."}, "notes": ["Spin–orbit coupling, which is left out, may change the gap and this spectrum.", "The onsets share the error of HSE06's gap. In our tests on three rock-salt chalcogenides of divalent europium, HSE06's gap was 1 to 1.5 eV narrower than the measured one, and we have no test on its other compounds.", "Coordinates of k are in the reciprocal axes of the conventional cell.", "The remaining notes are on the crystal's structure and ground state.", "r²SCAN can make the volume of a compound of divalent Eu 5% too small.", "r²SCAN puts europium's filled 4f states too high, so the real gap may be much wider than r²SCAN's.", "The ground state's two gaps alone don't show whether spin–orbit coupling has inverted the bands.", "With spin–orbit coupling a gap in r²SCAN is usually too narrow, unless the bands are inverted, so it needn't be nearer the real one than the gap without.", "r²SCAN can choose the wrong magnetic order, or give one to a crystal that really has none."], "caution": "Some of these results are doubtful; see the notes after them.", "structure": {"cell": {"a": 5.708, "b": 12.542, "c": 5.494}, "sites": [["Eu", "4c", 0, 0.1134, 0.25], ["Sb", "4c", 0, 0.4257, 0.25], ["O", "8e", 0.2752, 0, 0], ["Br", "4c", 0, 0.7559, 0.25]], "relaxed_in": "r²SCAN", "starting_structure": "a calculated one, made by putting other elements into a structure from the Materials Project or the Crystallography Open Database and relaxing it with the learned potential PET-OMat"}, "values": {"refractive_index_at_long_wavelengths": 2.1, "electronic_permittivity": 4.42, "refractive_index_at_589_nm": 2.24, "refractive_index_at_589_nm_by_polarisation": {"along a": 2.28, "along b": 2.2, "along c": 2.24}, "birefringence_at_long_wavelengths": 0.07, "birefringence_at_589_nm": 0.082, "abbe_number": null, "onset_of_direct_absorption_at_1_per_μm_eV": 2.4, "onset_above_band_gap_eV": 0.08, "onset_of_direct_absorption_at_10_per_μm_eV": 3.33, "direct_absorption_at_589_nm_per_μm": 0, "efficiency_of_an_ideal_solar_cell_0.5_μm_thick_by_direct_absorption_percent": 14.2}, "ground_state": {"method": "r²SCAN", "program": "dft", "energy_above_hull_meV_per_atom": 0, "magnetic_order": "ferromagnetic"}, "notes_on_the_results": {"notes": ["Spin–orbit coupling takes much of r²SCAN's gap, so this spectrum, which lacks it, may be far from the real one.", "Every transition is moved up by 1.84 eV, which makes the least direct gap 2.34 eV, as in HSE06. The band gap in HSE06 is 2.32 eV, and without phonons nothing is absorbed between the two.", "The transition across r²SCAN's least direct gap, at a point near k = (0, 0.62, 0), is forbidden or nearly so: its Kane energy 2|p|²/m is under 0.01 eV. No transition at that point up to 3.0 eV higher has a mean Kane energy of 1 eV.", "The polarisations' onsets lie close together: their spread, from where one reaches 1 per μm to where all do, is 0.02 eV.", "Up to 9 eV, the mean ε₂, smoothed by 0.1 eV, has 5 peaks, of which the lowest in energy and the most prominent are 1.5 at 2.8 eV, 1.6 at 3.5 eV, 5.1 at 7.2 eV and 6.5 at 8.1 eV.", "The mean index rises by 0.2146 from 656 to 486 nm, for an Abbe number of 5.8, which doesn't count, since the crystal absorbs at or near those wavelengths.", "Sunlight (AM1.5G) offers 8.6 mA/cm² above the band gap of 2.32 eV, of which a film 500 nm thick on a mirror, with no reflection at its front, absorbs 7.6. With only the radiative loss of a perfect absorber with that gap, a film's efficiency would be 14.2%. That is as uncertain as the absorption near the edge.", "The shift exceeds the gap that it corrects, so the strength of the absorption near the edge is uncertain. Where that absorption is strong, the index is uncertain too, even at long wavelengths. In a magnet one shift for all transitions is crude, and those within an ion's own shell, which colour many such crystals, are missing. If p, d or f levels of Sb form a band edge, spin–orbit coupling mixes them, which can brighten a weak or forbidden transition, though not one that parity forbids. r²SCAN misplaces the f levels of Eu, so the transitions from or to them are unreliable.", "The remaining notes are on the crystal's structure and ground state.", "Going by its formulas, the lowest mixture of competing phases holds more trivalent Eu than the crystal does. r²SCAN binds that ion too weakly, and so puts the crystal too low against that mixture."]}, "run_times": {"this_property": ["HSE06 single point with band energies (10 atoms, 36 k-points, bands at 8 k-points, spin-polarised): 15 s on 16 vCPUs (AMD EPYC).", "r²SCAN single point with independent-particle optics (10 atoms, 240 k-points, 120-point k-mesh for the optics, 121 bands, k·p interpolation between the k-points, spin-polarised): 4.0 min on 4 vCPUs (Intel Xeon).", "r²SCAN single point with independent-particle optics (10 atoms, 240 k-points, 1 k-point for the optics, 39 empty bands, spin-polarised): 2.1 min on 4 vCPUs (Intel Xeon).", "Together these used 29 vCPU-minutes."]}}